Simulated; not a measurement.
{"formula": "V2O3F2", "space_group": "P-1", "property": "Bader charges", "method": {"name": "r²SCAN+U (U = 1 eV on V), with Bader's analysis of the density", "program": "our DFT code", "known_error": "In our tests on over 100 crystals, our DFT code's and VASP's mean charges of an element differed by 0.01 e in the median, and by about 0.3 e at most, in perchlorates, where our DFT code's match a calculation with all the electrons."}, "notes": ["Sites are numbered by element in the order of the structure's list, and are given only where an element's atoms differ by 0.05 e or more.", "A Bader charge is not an oxidation state: in a salt it's usually smaller, and in an alloy it also counts how the atoms share the space.", "Our own script averages the atoms' charges, and gives any maximum of the density on a bond between two like atoms of a non-metal or metalloid to those atoms.", "The remaining notes are on the crystal's structure and ground state.", "r²SCAN+U can choose the wrong magnetic order, or give one to a crystal that really has none.", "A U can give moments to a compound with one d electron that really has none, as it does the metal SrVO₃, and VO₂, whose ions really pair."], "values": {"mean_charges_e": {"V": 2.25, "O": -1.02, "F": -0.71}, "charges_of_unlike_sites_e": {"O1": -0.91, "O2": -1.04, "O3": -1.12}, "mean_basin_volumes_Å3": {"V": 7.0, "O": 12.1, "F": 12.3}}, "structure": {"cell": {"a": 4.717, "b": 5.377, "c": 6.569, "alpha": 103.1, "beta": 111.49, "gamma": 90.98}, "sites": [["V", "2i", 0.0954, 0.2179, 0.1808], ["V", "2i", 0.3432, 0.3136, 0.7814], ["O", "2i", 0.0304, 0.4656, 0.7068], ["O", "2i", 0.2106, 0.8669, 0.0773], ["O", "2i", 0.3732, 0.3784, 0.0944], ["F", "2i", 0.1722, 0.9639, 0.7035], ["F", "2i", 0.3885, 0.2403, 0.4878]], "relaxed_in": "r²SCAN+U (U = 1 eV on V)", "starting_structure": "a calculated one from the Materials Project"}, "ground_state": {"method": "r²SCAN+U", "program": "our DFT code", "energy_above_hull_meV_per_atom": 45, "magnetic_order": "ferromagnetic"}, "run_times": {"this_property": ["Our DFT code, r²SCAN+U single point with Bader charges (14 atoms, 288 k-points, spin-polarised): 38 s on 16 vCPUs (AMD EPYC)."]}}